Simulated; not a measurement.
{"formula": "CeRhSi3", "space_group": "I4mm", "property": "plasma frequency and Fermi velocity", "method": {"name": "r²SCAN", "program": "The DFT code and BoltzTraP2 26.3.1", "known_error": "In our tests on 28 metals, its plasma frequencies missed the measured ones by 13% in the median and were mostly too high, most of all in the magnets Fe and FeSn, at 1.7 and 2.6 times the measured."}, "notes": ["BoltzTraP2 interpolated the bands from 845 irreducible k-points. The sums over the Fermi surface are at 300 K, without spin–orbit coupling, averaged over magnetic domains. The plasma frequency is Drude's, unscreened. All electrons are taken to have one mean free path λ, which isn't calculated. Correlations that make electrons heavier are left out.", "These are the figures of the magnetic order that is given, and can change much with that order.", "Where Ce's 4f states lie at the Fermi level, their correlation can make the real velocity and plasma frequency far lower.", "The remaining notes are on the crystal's structure and ground state.", "r²SCAN leaves the 4f electron of trivalent Ce at the Fermi level, which can make an insulator a metal. A partly filled 4f shell has several states in r²SCAN, and a calculation can end in one that is up to 0.1 eV per atom above the lowest.", "r²SCAN can give a metal moments that are too large, or that the real one lacks, and can choose the wrong order."], "structure": {"cell": {"a": 4.223, "c": 9.807}, "sites": [["Ce", "2a", 0, 0, 0], ["Rh", "2a", 0, 0, 0.3429], ["Si", "2a", 0, 0, 0.5841], ["Si", "4b", 0, 0.5, 0.2346]], "relaxed_in": "r²SCAN", "starting_structure": "a calculated one from the Materials Project"}, "values": {"plasma_frequency_eV": 2.48, "rms_fermi_velocity_1e5_m_per_s": 3.24, "resistivity_times_mean_free_path_1e-16_ohm_m2": 28.2, "lowest_plasma_frequency_eV": 2.42, "highest_plasma_frequency_eV": 2.59, "resistivity_times_mean_free_path_along_best_axis_1e-16_ohm_m2": 26.0, "resistivity_times_mean_free_path_along_worst_axis_1e-16_ohm_m2": 29.4}, "ground_state": {"method": "r²SCAN", "program": "dft", "energy_above_hull_meV_per_atom": 0, "magnetic_order": "antiferromagnetic"}, "notes_on_the_results": {"notes": ["The plasma frequency is 2.42 eV in the ab plane and 2.59 along c, with a root mean square of 2.48.", "The resistivity times λ is 29.4 × 10⁻¹⁶ Ω m² in the ab plane and 26.0 along c, with a harmonic mean of 28.2."]}, "run_times": {"this_property": ["r²SCAN single point with band energies, 5 runs (10 atoms, 576 k-points, spin-polarised): from 2.0 min (bands at 134 k-points) to 4.2 min (bands at 320 k-points) on 16 vCPUs, summing to 17 min.", "BoltzTraP2, band interpolation and Boltzmann transport, 3 runs (10 atoms): from 4 s (12 bands, 134 irreducible k-points) to 8 s (14 bands, 845 irreducible k-points) on 4 vCPUs (Intel Xeon), summing to 16 s.", "Together these used 4.5 vCPU-hours."]}}